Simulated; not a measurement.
{"formula": "InN", "space_group": "P6_3mc", "property": "the electronic and static permittivities, Born charges and optical vibrations at Γ", "method": {"name": "a repeat of the dielectric response, starting from the crystal as relaxed in r²SCAN", "program": "VASP 6.6.1", "as_run": ["The electronic permittivity wasn't repeated. In r²SCAN the gap is only 0.07 eV, under our limit of 0.1 eV, below which the response to a field may not be converged. The ions' part of the permittivity wasn't repeated."], "the_first_calculation_in_general": "Perturbation theory gives the electronic permittivity and, except in most magnets, the Born charges. Where it can't take the ground state's functional, another stands in. Harmonic vibrations give the ions' part. Against measurements, r²SCAN's electronic permittivity was typically 5% off (HSE06's 2%), at worst 31% high or 66% low, and the top frequency 3%. Across 120 crystals, r²SCAN's static permittivity was typically 4% off below 20, and 21% above. Our DFT code gives the electrons' response and force constants. A repeat uses VASP. Our own scripts take slopes where runs give only forces or Berry phases, impose symmetry and sum rules, find the modes, and apply Gonze and Lee's formulas."}, "caution": "Some of these results are doubtful; see the notes after them.", "values": {"lowest_optical_vibration_at_Γ_in_cm⁻¹": 87, "highest_vibration_at_Γ_without_the_longitudinal_shift_in_cm⁻¹": 573}, "structure": {"cell": {"a": 3.548, "c": 5.722}, "sites": [["In", "2b", "1/3", "2/3", 0], ["N", "2b", "1/3", "2/3", 0.3794]], "relaxed_in": "r²SCAN", "starting_structure": "a measured one from the Crystallography Open Database"}, "notes_on_the_results": {"notes": ["The electronic permittivity wasn't repeated. In r²SCAN the gap is only 0.07 eV, under our limit of 0.1 eV, below which the response to a field may not be converged. The ions' part of the permittivity wasn't repeated.", "The Born charges weren't repeated either, so only the lowest and highest transverse frequencies count as repeated.", "VASP calculated the vibrations at Γ from displacements in r²SCAN, for the crystal as our DFT code relaxed it.", "Optical vibrations at Γ in cm⁻¹, each with the element that has the largest share of its kinetic energy: 87 (×2, 92% In), 225 (99% In), 442 (89% N), 469 (×2, 89% N), 484 (×2, 92% N), 573 (99% N). In a polar crystal these are the transverse frequencies."]}, "run_times": {"this_calculation": ["VASP, r²SCAN forces in one displaced cell for Γ phonons, 4 runs (4 atoms, 4,332 k-points): 6.5 to 9.6 min each on 16 vCPUs (AMD EPYC), summing to 31 min."]}}